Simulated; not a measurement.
{"series": "Substitutes for B, and its vacancy, at the 90° Shockley partial (As core; double period) in BAs", "what_changes": "the defect", "about": "These values are gathered from the members' own records, and the series may have further members that aren't given here. A pair of members is compared in the methods that have both. The methods disagree on it if two put it in opposite orders, each by more than any stated margin, and it's otherwise too close to tell if one is within that margin. Signs are counted likewise. A percentage is null where the mean size is within the margin. Agreement between methods doesn't show that they're right.", "quantities": [{"quantity": "the binding energy at the best place found, with the Fermi level at mid-gap unless a note says otherwise, in eV (positive for attraction)", "methods_and_checks": ["Plane-wave PAW DFT, on periodic arrays of dislocations 1 to 4 nm apart. r²SCAN relaxed the structures, and the other methods are single points. This kind of calculation missed its small check against measurements. In Si, r²SCAN binds neutral O 44% and neutral B 90% more strongly than measured, and neutral Au 53% more weakly, though measurements average over sites. A weaker check of sites, mostly against images of nitride alloys, passed with 9 of 10: in eight cases in GaN, AlN and diamond (four from one experiment) r²SCAN puts the solute on the observed side of the core, as its size alone would, and in GaN it picks the dislocation that gathers more Al, but not the one that gathers more Mg. Binding energies in other hosts, and the charge levels, are unchecked."], "members": [{"member": "vacancy", "note": "Its charge is −1 at the core and 0 in the perfect crystal. Its Fermi level is 15% of the way up the gap. Its record lists doubts.", "r²SCAN": 2.41, "HSE06": 2.24, "dielectric-dependent r²SCAN hybrid": 2.24}, {"member": "Be", "note": "Its charge is −1 at the core and −1 in the perfect crystal. Its Fermi level is 15% of the way up the gap. Its record lists doubts."}, {"member": "C", "note": "Its charge is −1 at the core and +1 in the perfect crystal. Its Fermi level is 15% of the way up the gap. Its record lists doubts.", "HSE06": 0.08}, {"member": "Mg", "note": "Its charge is −1 at the core and −1 in the perfect crystal. Its Fermi level is 15% of the way up the gap. Its record lists doubts.", "r²SCAN": 2.3, "HSE06": 2.35, "dielectric-dependent r²SCAN hybrid": 2.36}, {"member": "Al", "note": "Its Fermi level is 15% of the way up the gap.", "r²SCAN": 1.34, "HSE06": 1.37, "dielectric-dependent r²SCAN hybrid": 1.37}, {"member": "Si", "note": "Its charge is −1 at the core and +1 in the perfect crystal. Its Fermi level is 15% of the way up the gap. Its record lists doubts."}, {"member": "P", "note": "Its charge is −2 at the core and +2 in the perfect crystal. Its Fermi level is 15% of the way up the gap. The guest has left its site and is bonded to B, as when it changes places with a neighbour, both at the core and in the perfect crystal. Its record lists doubts."}, {"member": "Ti", "note": "Its charge is −1 at the core and +1 in the perfect crystal. Its Fermi level is 15% of the way up the gap. Its record lists doubts.", "r²SCAN": 3.01, "HSE06": 2.6, "dielectric-dependent r²SCAN hybrid": 2.7}, {"member": "Cr", "note": "Its charge is −1 at the core and +1 in the perfect crystal. Its Fermi level is 15% of the way up the gap. Its record lists doubts.", "r²SCAN": 2.79, "HSE06": 2.65, "dielectric-dependent r²SCAN hybrid": 2.64}, {"member": "Mn", "note": "Its charge is −2 at the core and 0 in the perfect crystal. Its Fermi level is 15% of the way up the gap. Its record lists doubts."}, {"member": "Fe", "note": "Its charge is −2 at the core and 0 in the perfect crystal. Its Fermi level is 15% of the way up the gap. The main value in HSE06 and the dielectric-dependent r²SCAN hybrid is for another structure in the perfect crystal, which was relaxed with 5 μB, while r²SCAN's has 1. Its record lists other doubts."}, {"member": "Ni", "note": "Its charge is −1 at the core and 0 in the perfect crystal. Its Fermi level is 15% of the way up the gap. Its record lists doubts.", "r²SCAN": 2.07, "HSE06": 2.05, "dielectric-dependent r²SCAN hybrid": 1.95}, {"member": "Cu", "note": "Its charge is −2 at the core and 0 in the perfect crystal. Its Fermi level is 15% of the way up the gap. Its record lists doubts."}, {"member": "Zn", "note": "Its charge is −1 at the core and −1 in the perfect crystal. Its Fermi level is 15% of the way up the gap. Its record lists doubts.", "r²SCAN": 1.79, "HSE06": 1.89, "dielectric-dependent r²SCAN hybrid": 1.86}, {"member": "Ga", "note": "Its Fermi level is 15% of the way up the gap.", "r²SCAN": 1.25, "HSE06": 1.29, "dielectric-dependent r²SCAN hybrid": 1.27}, {"member": "Ge", "note": "Its charge is −1 at the core and +1 in the perfect crystal. Its Fermi level is 15% of the way up the gap. Its record lists doubts."}, {"member": "As", "note": "Its charge is −2 at the core and +2 in the perfect crystal. Its Fermi level is 15% of the way up the gap. Its record lists doubts."}, {"member": "Cd", "note": "Its charge is −1 at the core and −1 in the perfect crystal. Its Fermi level is 15% of the way up the gap. Its record lists doubts.", "r²SCAN": 2.44, "dielectric-dependent r²SCAN hybrid": 2.51}, {"member": "In", "note": "Its Fermi level is 15% of the way up the gap.", "r²SCAN": 1.91, "dielectric-dependent r²SCAN hybrid": 1.94}, {"member": "Sn", "note": "Its charge is −1 at the core and +1 in the perfect crystal. Its Fermi level is 15% of the way up the gap. Its record lists doubts.", "r²SCAN": 2.12, "HSE06": 1.51, "dielectric-dependent r²SCAN hybrid": 1.68}, {"member": "Au", "note": "Its charge is −2 at the core and 0 in the perfect crystal. Its Fermi level is 15% of the way up the gap. Its record lists doubts.", "r²SCAN": 2.8, "HSE06": 2.51, "dielectric-dependent r²SCAN hybrid": 2.54}]}]}